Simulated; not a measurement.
{"formula": "GdAl", "space_group": "Pm-3m", "property": "altermagnetism and spin splitting", "method": {"name": "r²SCAN", "program": "dft", "known_error": "Its classing of a given order agreed with a second analysis for all 137 antiferromagnets in our tests, so it is as sure as the calculated order and structure."}, "notes": ["The remaining notes are on the crystal's structure and ground state.", "A real form can lie above another if it is made at high pressure or temperature. DFT can also misrank two forms, as r²SCAN puts rutile above anatase, and hcp Co above bcc.", "r²SCAN can choose the wrong magnetic order in a metal."], "caution": "The crystal's structure or ground state is in some doubt; see the notes after the results.", "values": {"is_altermagnet": false, "largest_spin_moment_within_a_sphere_μB": 7.28}, "structure": {"cell": {"a": 3.634}, "sites": [["Gd", "1a", 0, 0, 0], ["Al", "1b", 0.5, 0.5, 0.5]], "relaxed_in": "r²SCAN", "starting_structure": "a calculated one from the Materials Project"}, "ground_state": {"method": "r²SCAN", "program": "dft", "energy_above_hull_meV_per_atom": 71, "magnetic_order": "antiferromagnetic"}, "notes_on_the_results": {"notes": ["In the calculated order, spins are opposed in 1/3 of the Gd–Gd pairs at 3.63 Å and in 2/3 at 5.14 Å. The real crystal's pattern can be another.", "It isn't an altermagnet, since a translation takes one spin's atoms to the other's, which makes the two spins' bands the same at every k-point. None of the orders that were searched is one.", "The remaining notes are on the crystal's structure and ground state.", "Another structure of this formula, in space group Cmcm, lies 49 meV per atom below the crystal.", "In its magnetic order, a distortion strains the crystal by up to 1.6%, which is averaged out in the structure that is given."]}}